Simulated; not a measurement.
{"fragment": "N(CH3)2", "formula": "C2H6N", "covered_by": "C*, 16 in the cell, or 11.4 a nm²", "face": "Al₃Ti(110)", "about": "Part of a network of reactions for the thermal atomic layer deposition of Al3Ti on itself. The slab was cut from the crystal at rev-vdW-DF2's lattice (a = 3.833, c = 8.610 Å), and is 8.1 Å thick, with its lowest 57% of atoms held and Al outermost. In rev-vdW-DF2 it had the lowest surface energy of 23 endings of 9 low-index faces that aren't polar, each in its smallest cell, at chemical potentials midway between those of the film's equilibria with its two neighbouring solids. In rev-vdW-DF2's tests of this slab with Cl, CO and an adatom, a finer k-mesh than the energies' moved an energy of adsorption by up to 0.03 eV (1.9%), a wider cell (where the site was the same) by 0.007 eV (0.5%), and more held layers by 0.07 eV (4.5%), where the percentages are of those energies' mean size.", "method": "Plane-wave PAW DFT in our DFT code. rev-vdW-DF2 made the structures and vibrations, from starts that learned potentials proposed, and r²SCAN+rVV10, optB88-vdW and RPBE are single points on those structures. optB88-vdW is close kin to rev-vdW-DF2, so their agreement shows little. RPBE has no dispersion, so it binds large fragments too weakly, to the slab and to each other. A star marks what is adsorbed. Energies are electronic, with no zero-point energy unless they say so. PET-MAD ran with D3 dispersion. The slab is Al66Ti18, with its lowest 48 atoms held, in a cell of 1.40 nm² by 25 Å, with a dipole correction. Its k-mesh is 2×2 shifted for structures and 3×3 shifted for energies, which are extrapolated from a Gaussian smearing of 0.2 eV. Each energy had a search for lower electronic states. rev-vdW-DF2's also tested for a magnet, and the other methods have spin only where it found one. In a bond or a structure the slab's atoms are marked (s) and the layer's (l), and z is from the slab's highest atom under the layer alone. Atoms count as bonded within 1.22 times the sum of their covalent radii plus 0.1 Å, and hollows of different stacking aren't told apart. Wavenumbers are with the slab held still, so by the reduced mass the stretch of a bond to one of its atoms is too low, by up to about half where that atom is much the lighter. The layer is held still too, so the stretch of a heavy atom's bond to one of its light atoms can be several times too low. The layer's copies are spectators, and whatever the equation names is added to them. Every structure has that same count, which stay whole on the slab but are arranged anew, and its energy is taken against the layer alone, as its own search arranged it, which needn't be the lowest way. What is added can squeeze the spectators into the rest of a small cell, which can cost more than on a wide face at this coverage. Only a metal atom that is added, bare or in a complex, may bond to spectators, and not if one of its ligands is their like. Any other bond to one counts as another species, and so as another step. Whether such a layer would form, or last at a process's temperature, isn't tested here.", "the_layer_alone_in_rev-vdW-DF2": {"copies_by_their_bonds": {"C to 4 Al and 1 Ti": 7, "C to 3 Al and 1 Ti": 4, "C to 4 Al and 2 Ti": 4, "C to 5 Al and 1 Ti": 1}, "copies_under_a_slab_atom": 10, "it_rebuilds_the_face": "It moves atoms of the slab by up to about 1.7 Å."}, "known_errors": ["Against 9 binding energies of H, O and small molecules on Ru, Rh and Ir, derived from measurements, the mean absolute error was 0.33 eV (29% of the mean size) in rev-vdW-DF2, 0.49 (43%) in r²SCAN+rVV10, 0.33 (29%) in optB88-vdW and 0.29 (25%) in RPBE. In rev-vdW-DF2, all of them were too strong. RPBE's error is mostly that of NH₃ and two alkanes, which it binds too weakly or not at all. In rev-vdW-DF2, 7 differences between them of over 0.2 eV (0.61 on average) were 25% off, and 100% had the right sign. So rev-vdW-DF2 missed our pass mark (0.2 eV and 25%, with differences under 50% off and 85% right in sign). Trends between faces are barely tested. No measured case had a halogen, a precursor or a large ligand, or was on Mo or a compound.", "That check is of clean faces. Among spectators only two values were checked, water's binding among O on Ru and CO's barrier to burning among O on Rh (with 0.44 of a layer, against the measured 0.5), and the mean absolute error was 0.18 eV (20% of the mean size) in rev-vdW-DF2, 0.33 (37%) in r²SCAN+rVV10, 0.18 (21%) in optB88-vdW and 0.27 (30%) in RPBE. These are too few for a pass.", "A lower arrangement may exist. A fragment that is no step's reactant has seldom had such a start.", "Of 161 random states and tops on covered faces, a search twice as long from another seed found one lower by over 0.1 eV for 29 (18%), by 1.12 eV at most, and only a higher one for 25. It found one for 1 of the 2 that had none.", "In 14 random cases with no spin in the narrower cells, VASP's r²SCAN+rVV10 gave the saddles' heights over their two ends within 0.008 eV of this program's on average (1.0% of their mean size), and 0.04 eV at worst."], "search": "The learned potential PET-MAD relaxed 124 starts, and then 64 changes to the lowest. Some were set aside, as two spectators came within bonding distance (84 starts); it broke up (2 starts); one of the slab's atoms left its site (1 start). Another learned potential relaxed the lowest again. DFT relaxed 4 of the proposed structures.", "reaction": "2 CH4(g) + NH3(g) → N(CH3)2* + 2.5 H2(g)", "its_energy_eV": {"covered": {"rev-vdW-DF2": -0.38, "r²SCAN+rVV10": -0.36, "optB88-vdW": -0.53, "RPBE": 0.67, "range": "1.20 eV, 247% of their mean size (0.17 eV without RPBE)", "signs": "differ, but only by RPBE's"}, "clean": {"rev-vdW-DF2": 0.75, "r²SCAN+rVV10": 0.95, "optB88-vdW": 0.66, "RPBE": 1.78}}, "rise_from_the_clean_face_eV": {"rev-vdW-DF2": -1.14, "r²SCAN+rVV10": -1.31, "optB88-vdW": -1.19, "RPBE": -1.11, "range": "0.20 eV, 17% of their mean size (0.17 eV without RPBE)", "signs": "agree"}, "in_rev-vdW-DF2": {"bonded": "N to 2 Al", "bonded_on_the_clean_face": "N to 2 Al", "bonds_to_the_slab_Å": {"N5–Al(s)": [2.0, 2.01]}, "own_bonds_Å": {"C1–H2": 1.1, "C1–H3": 1.1, "C1–H4": 1.1, "C1–N5": 1.48, "N5–C6": 1.48, "C6–H7": 1.1, "C6–H8": 1.1, "C6–H9": 1.1}, "bader_charge_e": "not given, as its basins were doubtful", "work_function_eV": {"the_layer_alone": 4.08, "with_it": 3.74}, "wavenumbers_cm-1": "96 136 154 231 237 255 280 408 472 894 1022 1084 1104 1145 1209 1385 1408 1423 1435 1444 1456 2901 2904 2954 2962 2986 3022", "to_the_nearest_spectators_Å": ["N5–C(l) 2.82", "N5–C(l) 3.08", "H8–C(l) 3.12"], "structure_Å": "C1 0.00 0.00 1.72; H2 0.78 0.30 2.44; H3 -0.85 -0.43 2.29; H4 -0.34 0.90 1.18; N5 0.52 -0.99 0.75; C6 0.96 -2.21 1.47; H7 1.75 -1.96 2.20; H8 1.37 -2.95 0.77; H9 0.11 -2.67 2.01; Al(s) 1.73 -0.36 -0.70; Al(s) -0.73 -1.45 -0.76; C(l) 0.99 -1.70 -1.94; C(l) 1.06 1.45 -1.05; C(l) 4.13 -3.35 -0.64"}, "doubts": ["Some of these results are doubtful; see the notes after them."], "notes_on_the_results": {"doubts": ["N(CH3)2*, with the layer, moves an atom of the slab by about 1.66 Å, so it doesn't simply lie on the face as that was cut.", "In rev-vdW-DF2 1 of 4 starts of N(CH3)2* didn't stay as they were. The lowest of those moved an atom of the surface by 2.3 Å, 0.08 eV below the given state, which may be short-lived."]}, "run_times": ["a search for a fragment's layers with the learned potential PET-MAD (108 atoms): 3,898 s on 16 vCPUs (AMD EPYC).", "anneals by molecular dynamics, and relaxations with a learned potential, and not DFT (100 atoms): 83 s on one shared H100.", "relaxations with a learned potential, and not DFT, 2 runs (100 to 109 atoms): 1 s each on one shared H100.", "rev-vdW-DF2 relaxation of a slab in our DFT code, 8 runs (100 to 109 atoms): 75 to 288 s each on 16 vCPUs (AMD EPYC, Intel Xeon).", "rev-vdW-DF2 single point on a slab in our DFT code, with a search for lower electronic states, 4 runs (100 to 109 atoms): 25 to 257 s each on 16 vCPUs (AMD EPYC).", "a search for a fragment's poses with the learned potential PET-MAD (93 atoms): 842 s on 16 vCPUs (AMD EPYC).", "a search for a fragment's poses among spectators with the learned potential PET-MAD (109 atoms): 1,809 s on 16 vCPUs (Intel Xeon).", "r²SCAN+rVV10 single point on a slab in our DFT code, with a search for lower electronic states, 2 runs (100 to 109 atoms): 96 to 135 s each on 16 vCPUs (AMD EPYC).", "optB88-vdW single point on a slab in our DFT code, with a search for lower electronic states, 2 runs (100 to 109 atoms): 76 to 101 s each on 16 vCPUs (AMD EPYC, Intel Xeon).", "RPBE single point on a slab in our DFT code, with a search for lower electronic states, 2 runs (100 to 109 atoms): 35 to 61 s each on 16 vCPUs (AMD EPYC).", "rev-vdW-DF2 force constants of an adsorbate by finite differences in our DFT code, 2 runs (109 atoms): 382 to 839 s each on 16 vCPUs (AMD EPYC, Intel Xeon)."]}